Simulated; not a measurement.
{"material": "W(110) on BaF₂(111) (fluorite structure)", "family": "metal films on oxides and halides", "design": {"metal": "W(110)", "substrate": "BaF2(111)"}, "interface": "W(110) on BaF₂(111) (fluorite structure)", "metal_structure": "bcc", "model": "A clean film on a clean face, at 0 K. It is strained to a common cell with at least six of its atoms to a layer, and never to a smaller one or a multiple of that, even where the two lattices match, so it usually meets the face at many different sites. The work of adhesion is the work to part them, or twice the metal's surface energy if that is less. The contact angle follows from it by the Young–Dupré equation.", "method": "r²SCAN+rVV10 with PAW at 450 eV, in the DFT code. The learned potential PET-MAD searched for the face's reconstruction and the film's placing, and DFT relaxed the lowest that it found, with the ceramic's lower half held and the film's outer layers rigid. There is no dipole correction. Each material's crystal and surface energy, and an insulator's band edges, were calculated once beforehand, and aren't among this design's timed runs.", "check_against_measurements": {"summary": "The work of adhesion was compared with published wetting, mostly read at second hand (Harding 1970, Ogino 1973, Li 1992, Gladkikh 2015, and others). Nearly all is of liquid drops, whose works were divided by 0.78, the median ratio of the liquids' measured tensions to the calculated surface energies. On 46 pairs, changes were 0.73 J/m² off, against 0.84 for predicting none, but changes of substrate alone were no better than predicting none, and Fe, Co and Ni on silica came out about 1 J/m² too low. So the least change is supported only for a change of metal. A single contact angle, fitted to all pairs, does better, at 0.60. Pairs that reacted in the laboratory were left out, though some are allowed here, such as Ti on MgO. The angle was not scored, and the height and the barrier are unchecked. Three pairs that were found later, on Y₂O₃ and BaTiO₃, were missed by 0.4 to 0.6 J/m², and leave those figures nearly as they are. Only 16 of the listed crystals were compared, so the rest are unchecked, as are films of Sb, Bi and compounds.", "properties": {"work of adhesion": {"bar": "missed, with an error in a change of 0.73 J/m² where at most 0.45 was allowed, and 73% of signs right where 80% were needed", "least_change_taken_as_resolved": "0.8 J/m²"}}, "failed": {"a work of adhesion's change between two substrates": "an error in a change of 0.68 J/m², against a bar of 0.45 and 0.60 for predicting no change"}}, "caution": "Some of these results are doubtful; see the notes after them.", "work_of_adhesion_J_per_m2": 0.78, "work_to_part_J_per_m2": 0.78, "work_to_part_before_sides_relax_J_per_m2": 1.31, "work_to_part_by_PET_MAD_J_per_m2": 0.37, "given_back_as_sides_relax_J_per_m2": {"film": 0.19, "ceramic": 0.35}, "contact_angle_degrees": 143, "metal_surface_energy_J_per_m2": 3.91, "ceramic_surface_energy_mean_of_both_faces_J_per_m2": 0.43, "first_layer_above_highest_ceramic_atom_angstrom": 2.23, "first_layer_to_nearest_ceramic_atom": {"W–F": {"least_angstrom": 2.08, "mean_angstrom": 3.25, "film_atoms": 7, "film_atoms_near_the_least": 2, "near_means_within_angstrom": 0.35}, "W–Ba": {"least_angstrom": 3.47, "mean_angstrom": 3.93, "film_atoms": 7, "film_atoms_near_the_least": 3, "near_means_within_angstrom": 0.35}}, "in_the_top_angstrom_of_a_cell_of_the_bare_face": "1 F and 1 Ba", "area_angstrom2": 49.3, "film_principal_strains": [0.0231, -0.0255], "angle_as_laid_between_film_shortest_in_plane_bond_and_face_shortest_repeat_degrees": 23.4, "k_mesh": [6, 2, 1], "electron_barrier_with_HSE06_edges_eV": 3.53, "ceramic_HSE06_gap_on_its_mesh_eV": 8.87, "barrier_range_over_the_middle_atoms_eV": 0.31, "barrier_definition": "The bulk's HSE06 conduction edge, lined up on the electrostatic potential at the slab's middle atoms, less the slab's r²SCAN+rVV10 Fermi level. The range is the span of those atoms' line-ups. That span is between single sites of a thin, relaxed slab, and isn't the mean's error. In 173 test designs the innermost atoms alone moved the mean by at most about 0.25 eV.", "bulk_HSE06_and_r2SCAN_edges_seconds_on_16_CPUs": 5, "structure_relaxed_by_PET_MAD": {"cell_angstrom": [[4.357, 0.0, 0.0], [-2.178, 11.319, 0.0], [0.0, 0.0, 29.204]], "elements": ["F", "F", "F", "Ba", "Ba", "Ba", "F", "F", "F", "F", "F", "F", "Ba", "Ba", "Ba", "F", "F", "F", "F", "F", "F", "Ba", "Ba", "Ba", "F", "F", "F", "W", "W", "W", "W", "W", "W", "W", "W", "W", "W", "W", "W", "W", "W", "W", "W", "W", "W", "W", "W", "W", "W", "W", "W", "W", "W", "W", "W"], "positions_angstrom": [[0.006, 10.062, 5.5], [0.006, 2.515, 5.5], [2.184, 6.288, 5.5], [2.18, 8.804, 6.322], [2.18, 1.257, 6.322], [0.002, 5.03, 6.322], [0.006, 7.547, 7.232], [0.006, 0.0, 7.232], [2.184, 3.774, 7.232], [2.18, 8.805, 8.972], [2.18, 1.259, 8.972], [0.002, 5.032, 8.972], [-0.0, 7.546, 9.886], [0.0, 0.0, 9.886], [2.178, 3.773, 9.886], [0.004, 10.018, 10.815], [0.003, 2.533, 10.809], [2.182, 6.359, 10.933], [0.004, 7.522, 12.801], [-2.174, 11.237, 12.521], [2.184, 3.955, 12.619], [0.003, 10.142, 13.442], [0.005, 2.496, 13.434], [2.182, 6.299, 13.597], [2.184, 9.262, 14.753], [2.184, 1.292, 13.795], [0.006, 4.875, 14.702], [2.186, 12.788, 17.065], [4.365, 14.393, 17.078], [2.184, 16.052, 16.783], [4.364, 17.65, 17.12], [2.186, 19.218, 17.094], [4.364, 20.85, 16.806], [4.364, 11.178, 17.093], [2.187, 11.184, 19.231], [4.366, 12.801, 19.245], [2.187, 14.418, 19.22], [4.365, 16.024, 19.203], [2.187, 17.65, 19.24], [4.365, 19.276, 19.236], [2.187, 20.89, 19.201], [2.187, 12.801, 21.469], [4.365, 14.418, 21.469], [2.187, 16.035, 21.469], [4.365, 17.652, 21.469], [2.187, 19.269, 21.469], [4.365, 20.886, 21.469], [4.365, 11.184, 21.469], [2.187, 11.184, 23.704], [4.365, 12.8, 23.704], [2.187, 14.418, 23.704], [4.365, 16.035, 23.704], [2.187, 17.652, 23.704], [4.365, 19.269, 23.704], [2.187, 20.886, 23.704]]}, "structure_relaxed_by_DFT": {"cell_angstrom": [[4.357, 0.0, 0.0], [-2.178, 11.319, 0.0], [0.0, 0.0, 29.204]], "elements": ["F", "F", "F", "Ba", "Ba", "Ba", "F", "F", "F", "F", "F", "F", "Ba", "Ba", "Ba", "F", "F", "F", "F", "F", "F", "Ba", "Ba", "Ba", "F", "F", "F", "W", "W", "W", "W", "W", "W", "W", "W", "W", "W", "W", "W", "W", "W", "W", "W", "W", "W", "W", "W", "W", "W", "W", "W", "W", "W", "W", "W"], "positions_angstrom": [[0.006, 10.062, 5.5], [0.006, 2.515, 5.5], [2.184, 6.288, 5.5], [2.18, 8.804, 6.322], [2.18, 1.257, 6.322], [0.002, 5.03, 6.322], [0.006, 7.547, 7.232], [0.006, 0.0, 7.232], [2.184, 3.774, 7.232], [2.18, 8.805, 8.972], [2.18, 1.259, 8.972], [0.002, 5.032, 8.972], [0.0, 7.546, 9.886], [0.0, 0.0, 9.886], [2.178, 3.773, 9.886], [0.0, 9.993, 10.739], [0.0, 2.559, 10.707], [2.179, 6.365, 10.876], [0.001, 7.526, 12.726], [-2.179, 11.043, 12.483], [2.179, 4.029, 12.575], [-0.001, 10.15, 13.364], [-0.0, 2.46, 13.283], [2.18, 6.332, 13.52], [2.176, 9.117, 14.634], [2.178, 1.307, 12.746], [0.004, 4.813, 14.578], [2.18, 12.679, 16.881], [4.358, 14.259, 16.903], [2.182, 15.943, 16.673], [4.359, 17.542, 16.993], [2.18, 19.121, 16.95], [4.357, 20.746, 16.695], [4.36, 11.104, 16.923], [2.18, 11.069, 19.072], [4.358, 12.689, 19.064], [2.18, 14.31, 19.062], [4.359, 15.909, 19.048], [2.182, 17.527, 19.087], [4.357, 19.174, 19.083], [2.18, 20.774, 19.043], [2.18, 12.688, 21.31], [4.358, 14.305, 21.31], [2.18, 15.922, 21.31], [4.358, 17.539, 21.31], [2.18, 19.156, 21.31], [4.358, 20.773, 21.31], [4.358, 11.071, 21.31], [2.18, 11.071, 23.546], [4.358, 12.688, 23.546], [2.18, 14.305, 23.546], [4.358, 15.922, 23.546], [2.18, 17.539, 23.546], [4.358, 19.156, 23.546], [2.18, 20.773, 23.546]]}, "notes_on_the_results": {"warnings": ["The ceramic's top, from which the height is taken, is at its highest F, and 0.40 Å above the bare face's. Of the atoms in its outer 1 Å, 2 of 3 F have risen by 0.35 to 0.40 Å, 1 of 3 F has sunk by 1.47 Å and 1 of 3 Ba has sunk by 0.14 Å. The rest have kept their heights within 0.1 Å."]}, "run_times": ["search of a film's placings with PET-MAD (55 atoms): 45 s on 16 vCPUs (Intel Xeon).", "r²SCAN+rVV10 relaxation of a slab, 5 runs (27 to 55 atoms): 32 to 315 s each on 16 vCPUs (AMD EPYC, Intel Xeon).", "r²SCAN+rVV10 levels of a slab (55 atoms): 42 s on 16 vCPUs (Intel Xeon)."]}